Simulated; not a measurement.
{"film": "amorphous In–Ga–Zn oxide (In:Ga:Zn = 3:1:2)", "defect": "one added H", "method": "Plane-wave PAW DFT in VASP 6.6.1, with the potentials In_d, Ga_d_GW, Zn, O and H, at 450 eV, in a periodic amorphous cell of about 72 metal atoms, made self-consistent at the one k-point (¼, ¼, ¼). Each run begins with a rough one in PBEsol, which in a charged cell gives a BRMIX warning, as it starts from neutral atoms. Every run is a single point at a structure that r²SCAN relaxed in our DFT code, in a cell that a learned potential had quenched. A defect's structure is a minimum from a search about one site. It needn't be the lowest there, nor its charge the stable one. The cell has one defect for about 100 O, and a uniform background cancels any charge. Its O are matched to the perfect film's by the least movement, which also names any vacant site, and a distance from the defect is from the nearest of that site and its H. r²SCAN and LAK are meta-GGAs, and HSE06 is a screened hybrid. A shift is a core electron's binding energy, as XPS sees it, less its element's mean in the perfect cell. An initial-state shift has no hole, and is that of the depth of r²SCAN's 1s level, for the metals too. A shift with the hole comes from the cost in total energy of taking an electron from one atom's O 1s, In 3d, Ga 2p or Zn 2p shell and out of the cell, while the valence electrons relax, without spin, and the atoms and the other core electrons are held. That cost less the 1s level's depth is set against its mean over eight O, or two atoms of that metal, drawn at random from the perfect cell, and the difference is added to the initial-state shift. A defect's cell is aligned with the perfect one on the levels of the half of the atoms that lie furthest from the defect. The atoms described are any hydroxyl's O, the nearest metal to any H on metal and, where electrons are trapped, the nearby metal or pair of metals whose spheres gain most s electrons in r²SCAN. Beside an H, those must also match the metals that hold the electrons in our DFT code. If that leaves no O or no metal, the most changed one is added, which is that within 4 Å whose 1s level the defect moves most, up or down. In, Ga and Zn count as bonded to O within 2.65, 2.35 and 2.5 Å, and to H within 2.45, 2.2 and 2.25, and H to O within 1.3.", "film's_making": "The film is modelled by 7 cubic, periodic and stoichiometric cells of 168 atoms, with no surface and no hydrogen of their own. A learned potential cooled each from a melt, at 10 K/ps from 1,900 to 700 K, at no pressure. 1 more of this film's cells was dropped for beginning to crystallise. r²SCAN relaxed the cells to zero pressure, though a cube keeps a shear stress of about 1 GPa, and aged them: it put a vacancy (neutral, and +2) or a proton at each O, or a hydride beside each metal atom, relaxed, undid that and relaxed again, and kept any form that was over 0.04 eV lower with no O–O or metal–metal bond. A wider search can still find lower ones. A sputtered or ALD film isn't made so, and its structure may differ.", "known_errors": "An initial-state shift can have the wrong sign beside a defect: in our first 450 or so defects, r²SCAN's hole added 0.4 to 1.0 eV at a hydroxyl, and took 0.3 to 1.0 eV from a metal with trapped electrons, 0.2 ± 0.1 from a hydride's metal and 0.1 ± 0.2 from an O beside a vacancy. Beside a charged defect that was alone, with no free carriers, the shifts would be roughly 0.2 eV higher for each positive charge and lower for each negative one, which can be 100% of them, and that isn't added. The few drawn atoms leave the zero of the shifts with a hole unsure by about 0.04 eV, or 8% of a shift of 0.5 eV. In five defects' cells, a cutoff of 600 eV or four k-points moved r²SCAN's shifts by at most 0.01 eV, or 2% of their mean size. Between gases, such shifts were within about 5% of those of PySCF with all electrons, though each metal had only two or three gases. No larger cell was tried, and no second code has repeated a film.", "lab_check": "Against hydroxyls' measured O 1s shifts in eight crystalline hydroxides and oxyhydroxides, r²SCAN's were 14% (0.16 eV) off on average, mostly too small, which passes our bar of 25%. LAK's and HSE06's were 12% off. In amorphous InGaZnO₄, ZnGa₂O₄ and ZnAl₂O₄, seven separations of O 1s from a metal's line, less the same in that metal's own oxide, were 92% (0.23 eV) off in r²SCAN, which misses that bar, though the sources themselves scatter by 0.1 to 0.3 eV. The shifts of metal–metal bonds in GaSe and InSe had the right sign and were 33% too small, but are too few for a test. No shift at a vacancy or a hydride was checked.", "series": "XPS shifts: added H atoms in amorphous In–Ga–Zn oxide (In:Ga:Zn = 3:1:2)", "cell": {"name": "cell 5, site 79", "atoms_with_no_defect": "In36 Ga12 Zn24 O96", "side_Å": 13.01, "film's_density_g/cm³": 6.19}, "charge": "−1", "hydrogen_is": "H on metal", "atoms_within_4_Å_of_the_defect_or_described_below,_by_their_numbers_in_this_cell,_xyz_in_Å": "H 168: 0.00 0.00 0.00; Zn 62: 1.28 0.97 -0.26; In 11: -0.17 -1.99 -0.65; O 79: -2.16 0.73 1.13; Zn 61: -0.54 1.79 1.74; O 111: 1.51 -1.98 0.64; Zn 65: -2.60 -0.29 -0.50; O 162: -1.54 -0.89 -2.07; O 149: 0.57 1.96 -1.81; O 160: -2.05 -1.99 0.47; O 148: -0.03 0.14 2.96; O 74: 1.54 2.19 1.31; O 136: 1.15 -1.38 -2.39; Zn 69: -1.83 -0.77 2.41; In 20: -0.19 0.57 -3.11; O 112: 3.02 0.43 -0.93; In 2: 1.24 -1.59 2.63; O 133: -0.80 3.48 0.81; Ga 44: 2.93 -1.05 -1.97; O 154: -0.90 -2.47 2.86", "about_this_form": ["This form came from a search for H on metal, which usually isn't the lowest at this charge: in r²SCAN a hydroxyl beside a metal–metal bond is often lower."], "atoms": [{"line": "O 1s of atom 112", "is": "the most changed O within 4 Å", "neighbours_(and_how_many_O_each_metal_has)": "Ga at 1.82 Å (4 O), Zn at 1.92 Å (4 O), Zn at 1.94 Å (3 O)", "from_the_defect_Å": 3.19, "in_the_perfect_film": "Ga at 1.87 Å (4 O), Zn at 1.99 Å (4 O), Zn at 2.14 Å (4 O), Ga at 2.14 Å (5 O)", "moved_from_there_Å": 0.37, "initial-state_shift_in_r²SCAN_eV": -0.12, "of_which_the_change_from_the_perfect_film_eV": -0.73, "shift_with_the_hole_eV": {"r²SCAN": 0.07, "LAK": 0.06, "HSE06": 0.03}}, {"line": "Zn 2p of atom 62", "is": "the nearest metal to an H on metal", "neighbours": "O at 1.94, 1.97 and 2.00 Å; H at 1.63 Å; nearest metal Zn at 2.83 Å", "from_the_defect_Å": 1.63, "in_the_perfect_film": "O at 1.92, 1.92, 1.94 and 2.14 Å; nearest metal Ga at 2.91 Å", "moved_from_there_Å": 0.34, "initial-state_shift_in_r²SCAN_eV": 0.24, "of_which_the_change_from_the_perfect_film_eV": 0.13, "shift_with_the_hole_eV": {"r²SCAN": -0.12, "LAK": -0.14, "HSE06": -0.16}}], "other_atoms_within_4_Å": {"columns": "the atom (and its neighbours), its distance from the defect in Å, its initial-state shift in r²SCAN, and the change in that from the perfect film, in eV", "rows": ["In 11 (5 O and 1 H, was 5 O) 2.10 0.02 -0.17", "O 79 (InZn3) 2.54 -0.24 0.07", "Zn 61 (5 O, was 6 O) 2.55 -0.22 0.12", "O 111 (In3, was In2Zn) 2.57 -0.57 -0.69", "Zn 65 (4 O) 2.67 -0.10 -0.02", "O 162 (In3Zn) 2.73 -0.05 -0.17", "O 149 (InGaZn) 2.73 -0.39 0.09", "O 160 (In2Zn2) 2.89 -0.21 0.10", "O 148 (InGaZn2) 2.96 -0.05 0.11", "O 74 (In2Zn2) 2.98 0.23 0.10", "O 136 (In2Ga2) 2.99 0.10 -0.08", "Zn 69 (5 O) 3.12 -0.03 0.14", "In 20 (6 O) 3.16 -0.25 0.06", "In 2 (6 O) 3.31 0.20 -0.13", "O 133 (InGaZn) 3.66 -0.48 -0.06", "Ga 44 (4 O) 3.68 -0.22 -0.29", "O 154 (In2GaZn) 3.89 -0.01 -0.07"]}, "initial-state_shifts_in_r²SCAN_of_the_cell's_96_O": {"mean_change_from_the_perfect_film_of_the_11_within_4_Å_eV": -0.12, "greatest_eV": {"here": 0.88, "at_the_same_sites_in_the_perfect_film": 0.76}, "number_over_+0.8_eV": {"here": 1, "at_the_same_sites_in_the_perfect_film": 0}}, "rough_addition_to_the_shifts_beside_the_defect_if_it_were_alone,_with_no_background_or_free_carriers,_as_a_point_charge_in_the_film's_calculated_static_permittivity_eV": -0.18, "mean_seconds_for_one_hole_on_16_vCPUs,_with_the_last_two_starting_from_r²SCAN's_orbitals": {"the start in PBEsol": 210, "r²SCAN": 343, "LAK": 550, "HSE06": 2279}, "run_times": ["r²SCAN ground state, with core levels and field gradients, in VASP, 2 runs (168 to 169 atoms): 536 to 627 s each on 16 vCPUs (AMD EPYC, Intel Xeon).", "single points with a core hole in r²SCAN, then LAK, then HSE06, in VASP, 2 runs (169 atoms): 3,330 to 3,437 s each on 16 vCPUs (AMD EPYC).", "LAK ground state, with core levels and field gradients, in VASP (169 atoms): 714 s on 16 vCPUs (Intel Xeon).", "HSE06 ground state, with core levels and field gradients, in VASP (169 atoms): 3,252 s on 16 vCPUs (AMD EPYC)."]}